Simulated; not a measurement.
{"formula": "Cs4Ge(P2Se6)2", "space_group": "Pca2_1", "property": "relaxed structure and ground state", "method": {"name": "PBE", "program": "dft", "in_general": "The crystal is relaxed with density functional theory in a plane-wave PAW code, using PBE, a GGA functional, with spin. DFT starts from a learned potential's guess (PET-MAD or PET-OMat) where that lies near the starting structure, and from the starting structure too where the guess goes far. A few collinear magnetic orders are tried wherever a moment survives, and the relaxation keeps the starting symmetry unless such an order lowers it. All this is at 0 K, for perfectly ordered crystals, without zero-point energy, spin–orbit coupling, a Hubbard U or long-range dispersion forces."}, "values": {"volume_Å3_per_atom": 36.37, "density_g_per_cm3": 3.64, "formation_energy_eV_per_atom": -0.587, "band_gap_eV": 1.49, "least_direct_gap_eV": 1.49, "magnetic_order": "none"}, "structure": {"cell": {"a": 15.415, "b": 7.792, "c": 25.432}, "sites": [["Cs", "4a", 0.0455, 0.2132, 0], ["Cs", "4a", 0.1258, 0.3026, 0.3958], ["Cs", "4a", 0.1724, 0.7136, 0.1189], ["Cs", "4a", 0.1746, 0.6971, 0.7689], ["Ge", "4a", 0.0716, 0.1626, 0.6911], ["P", "4a", 0.0472, 0.7447, 0.3006], ["P", "4a", 0.0897, 0.2026, 0.8348], ["P", "4a", 0.0972, 0.3515, 0.5611], ["P", "4a", 0.1956, 0.1352, 0.5783], ["Se", "4a", 0.012, 0.7418, 0.016], ["Se", "4a", 0.0532, 0.9536, 0.2352], ["Se", "4a", 0.0537, 0.4953, 0.2632], ["Se", "4a", 0.0545, 0.4331, 0.646], ["Se", "4a", 0.1049, 0.9492, 0.6261], ["Se", "4a", 0.0911, 0.9587, 0.8743], ["Se", "4a", 0.1277, 0.4249, 0.8802], ["Se", "4a", 0.1412, 0.8057, 0.3599], ["Se", "4a", 0.2024, 0.2243, 0.1298], ["Se", "4a", 0.1649, 0.5684, 0.5278], ["Se", "4a", 0.1783, 0.2036, 0.759], ["Se", "4a", 0.2287, 1.0092, 0.506]], "relaxed_in": "PBE", "starting_structure": "a measured one from the Crystallography Open Database", "before_relaxation": {"space_group": "Pca2_1", "cell": {"a": 14.327, "b": 7.62, "c": 24.63}, "sites": [["Cs", "4a", 0.0363, 0.2344, 0], ["Cs", "4a", 0.1244, 0.2697, 0.3919], ["Cs", "4a", 0.1746, 0.6824, 0.1248], ["Cs", "4a", 0.1786, 0.7171, 0.7658], ["Ge", "4a", 0.0769, 0.171, 0.6918], ["P", "4a", 0.0463, 0.7279, 0.3031], ["P", "4a", 0.0986, 0.227, 0.8364], ["P", "4a", 0.107, 0.3333, 0.557], ["P", "4a", 0.2048, 0.1121, 0.5775], ["Se", "4a", 0.016, 0.7567, 0.0166], ["Se", "4a", 0.0549, 0.942, 0.2383], ["Se", "4a", 0.0585, 0.4813, 0.2611], ["Se", "4a", 0.0685, 0.4373, 0.6419], ["Se", "4a", 0.1035, 0.9426, 0.6289], ["Se", "4a", 0.1048, 0.9812, 0.8769], ["Se", "4a", 0.1333, 0.4567, 0.8819], ["Se", "4a", 0.1405, 0.7816, 0.3674], ["Se", "4a", 0.1859, 0.1972, 0.1306], ["Se", "4a", 0.1874, 0.5293, 0.5173], ["Se", "4a", 0.1914, 0.2223, 0.7592], ["Se", "4a", 0.2369, 0.982, 0.5041]]}}, "measured": ["The calculation began from the structure of COD 4119043 (Morris et al., Journal of the American Chemical Society, 2012, doi:10.1021/ja309386e)."], "notes_on_the_results": {"notes": ["Relaxed Cs₄Ge(P₂Se₆)₂: space group Pca2_1, 84 atoms in the primitive cell, 36.37 Å³ per atom, 3.64 g/cm³", "Neighbours: Cs1 has 8 Se at 3.69 to 4.17 Å [2 more Se at 4.57 to 4.58 Å]. Cs2 has 9 Se at 3.74 to 4.46 Å [1 more Se at 4.67 Å]. Cs3 has 9 Se at 3.60 to 4.44 Å and 1 Ge at 4.30 Å [1 more Se at 4.79 Å]. Cs4 has 10 Se at 3.61 to 4.52 Å, 1 Ge at 4.43 Å and 1 Cs at 4.49 Å [1 more Se at 4.73 Å]. Ge has 4 Se (2 at 2.40 and 2 at 2.41 Å) [GeSe₄ tetrahedron, angles 103 to 118°]. P1, P2, P3 and P4 have 3 Se at 2.14 to 2.36 Å and 1 P at 2.31 to 2.32 Å. Se1 has 1 P at 2.16 Å and 4 Cs at 3.61 to 4.17 Å. Se2 has 1 P at 2.33 Å, 1 Ge at 2.40 Å (P–Se–Ge 92°) and 2 Cs at 3.95 and 4.52 Å. Se3 has 1 P at 2.16 Å and 4 Cs (2 at 3.83 to 3.85 and 2 at 4.44 to 4.48 Å). Se4 and Se11 have 1 P at 2.34 to 2.36 Å, 1 Ge at 2.41 Å (P–Se–Ge 100 to 101°) and 2 Cs at 3.74 to 4.17 Å. Se5 has 1 P at 2.35 Å, 1 Ge at 2.40 Å (P–Se–Ge 93°) and 3 Cs (1 at 3.90, 1 at 4.16 and 1 at 4.26 Å). Se6, Se8, Se9, Se10 and Se12 have 1 P at 2.14 to 2.16 Å and 3 Cs at 3.60 to 4.09 Å. Se7 has 1 P at 2.16 Å and 4 Cs (3 at 3.61 to 3.94 and 1 at 4.46 Å). The shortest Cs–P distance is 4.00 Å.", "DFT ends in this structure from a learned potential's guess, which lay near the starting structure.", "Formation energy: −0.587 eV per atom, from bcc Cs (space group Im-3m), Ge (space group Fd-3m), black P (space group Cmce; measured enthalpies usually start from red P or else from white P, which lies higher) and trigonal Se (space group P3_121).", "Magnetism: no moments survive from a start with parallel spins.", "Band gap (PBE): 1.49 eV, direct, at Γ. The conduction bands are as low at a point near k = (0, 0.12, 0), to within 0.01 eV. Here k is in the reciprocal axes of the conventional cell."]}, "run_times": {"this_calculation": ["The learned potential PET-MAD, first guess at the structure, which DFT may not use (84 atoms): 18 s on 4 vCPUs (Intel Xeon).", "PBE single point (84 atoms, 6 k-points, spin-polarised): 4.7 min on 16 vCPUs (Intel Xeon).", "PBE relaxation, 3 runs (84 atoms): from 70 s (16 k-points, 2 steps) to 1.9 min (6 k-points, 10 steps) on 16 vCPUs (AMD EPYC), summing to 4.5 min.", "PBE single point with band energies, 2 runs (84 atoms, 6 k-points): 62 s (bands at 5 k-points) and 7.1 min (bands at 40 k-points) on 16 vCPUs (AMD EPYC).", "Together these used 4.6 vCPU-hours."]}}